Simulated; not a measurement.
{"formula": "TiCl3", "space_group": "P3_1", "property": "magnetic ordering temperature, exchange couplings and magnons", "method": {"name": "r²SCAN+U+rVV10 (U = 1.4 eV on Ti) fit to collinear orders' energies, with a classical Monte Carlo", "program": "The DFT code and UppASD 6.0.2", "known_error": "On oxides and fluorides with a U it was mostly too low, and came within a quarter of the measured ordering temperature for 7 of 9 in our first test but only 1 of 11 in a second, where it gave 0.1 to 2 times the measured one, and it was far too high for a ferromagnetic iodide."}, "notes": ["These values belong to the calculated collinear order, which may well not be the real one, and another order would have others.", "The couplings are from the energies of collinear orders, with the relaxed crystal held. 23 runs were made, in cells of up to 48 atoms. The k-meshes have 12 to 32 points.", "The model leaves out anisotropy, which can hold a collinear order against a small gain.", "The Curie–Weiss temperature is much rougher than an ordering temperature, and can have the wrong sign where couplings compete.", "A coupling's neighbours are the number of such pairs that an atom of its first site has, on average.", "With the same couplings, quantum spins S would have mean-field and Curie–Weiss temperatures (S + 1)/S times as large as these classical ones.", "With a U the couplings and magnons may still be too strong. Classical spins order too low, which can hide that in the temperature.", "An element's sites are numbered as they come in the structure.", "The remaining notes are on the crystal's structure and ground state.", "In our tests on five chlorides and bromides, the gap in r²SCAN with a U was up to 1.5 eV too narrow.", "r²SCAN+U+rVV10 can choose the wrong magnetic order, or give one to a crystal that really has none.", "A U can give moments to a compound with one d electron that really has none, as it does the metal SrVO₃, and VO₂, whose ions really pair.", "With a U, an order of the d orbitals can distort a crystal far more than it really does."], "caution": "Some of these results are doubtful; see the notes after them.", "values": {"curie_temperature_K": null, "mean_field_temperature_K": null, "curie_weiss_temperature_K": -34, "model_keeps_the_order": false, "magnon_bandwidth_meV": null, "mean_spins_with_what_they_induce_μB": {"Ti1": 1.0, "Ti2": 1.0}, "chief_couplings": [{"pair": "Ti1–Ti2", "distance_Å": 3.47, "neighbours": 1, "spins": "opposed", "J_meV": -10.7}, {"pair": "Ti1–Ti2", "distance_Å": 3.62, "neighbours": 2, "spins": "opposed", "J_meV": 0.5}, {"pair": "Ti1–Ti2", "distance_Å": 6.21, "neighbours": 1, "spins": "33% opposed", "J_meV": 0.04}, {"pair": "Ti1–Ti2", "distance_Å": 7.09, "neighbours": 1, "spins": "opposed", "J_meV": 0.03}, {"pair": "Ti1–Ti2", "distance_Å": 7.15, "neighbours": 1, "spins": "33% opposed", "J_meV": 0.04}, {"pair": "Ti1–Ti1", "distance_Å": 6.18, "neighbours": 2, "spins": "parallel", "J_meV": 0.14}, {"pair": "Ti1–Ti1", "distance_Å": 6.18, "neighbours": 4, "spins": "parallel", "J_meV": 0.09}, {"pair": "Ti1–Ti1", "distance_Å": 6.18, "neighbours": 2, "spins": "67% opposed", "J_meV": 0.05}, {"pair": "Ti2–Ti2", "distance_Å": 6.19, "neighbours": 2, "spins": "parallel", "J_meV": 0.16}, {"pair": "Ti2–Ti2", "distance_Å": 6.19, "neighbours": 2, "spins": "parallel", "J_meV": 0.12}, {"pair": "Ti2–Ti2", "distance_Å": 6.2, "neighbours": 2, "spins": "67% opposed", "J_meV": 0.06}]}, "structure": {"cell": {"a": 6.186, "c": 17.549}, "sites": [["Ti", "3a", 0.0941, 0.2122, 0], ["Ti", "3a", 0.1116, 0.5573, 0.3335], ["Cl", "3a", 0.0901, 0.2111, 0.2553], ["Cl", "3a", 0.1, 0.8698, 0.4137], ["Cl", "3a", 0.1206, 0.5402, 0.0782], ["Cl", "3a", 0.1399, 0.5805, 0.5888], ["Cl", "3a", 0.4173, 0.188, 0.079], ["Cl", "3a", 0.4283, 0.2302, 0.5856]], "relaxed_in": "r²SCAN+U+rVV10 (U = 1.4 eV on Ti)", "starting_structure": "a measured one from the Crystallography Open Database"}, "ground_state": {"method": "r²SCAN+U+rVV10", "program": "dft", "energy_above_hull_meV_per_atom": 0, "magnetic_order": "ferrimagnetic"}, "notes_on_the_results": {"notes": ["They are fitted to E = −Σ J e·e over pairs of unit vectors, so a positive J favours parallel spins. There are 16 couplings, out to 7.1 Å, which take in those of longer bonds. Of the couplings, 3 are too small to tell from none, and taken as none. The fit has no separate term for 2 bonds within that reach, the shortest at 7.10 Å, so their couplings are either missing or taken in by others. The fit misses the energies by 0.01 meV per spin, where those energies span 9.8 meV per spin.", "All of one atom's couplings add up to: Ti1 +10.3, Ti2 +10.2 meV. In such a sum each counts as positive where it favours this order. In the model, parallel spins lie 9.6 meV per spin above this order, with the structure held.", "Cooled in UppASD, the model ends in a spiral or canted state, 0.70 meV per spin below this order. That gain is 11.9% of the cooled state's energy. In that state the Ti1–Ti2 pairs at 3.62 Å that are opposed in this order have a mean cosine of +1.00, and the Ti1–Ti1 pairs at 6.18 Å that are parallel in this order have a mean cosine of −0.30.", "In a classical Monte Carlo (UppASD) the cooled state orders at 3.6 K, against 45 K in mean field. Since that state isn't the collinear order that was calculated, neither of its temperatures is given as a value. In one direction its order has next to no stiffness, since its layers or chains are hardly coupled or since couplings cancel, and a lone layer or chain of such spins never quite orders. So the Monte Carlo's figure is only an estimate: the temperature at which the order spreads across the finite sample that was simulated, or across one of its layers. Whether and where the real crystal orders would depend on its anisotropy and on quantum fluctuations, which are left out.", "The remaining notes are on the crystal's structure and ground state.", "The crystal's relaxation began in space group P3_112 with 24 atoms in the primitive cell, and didn't keep that symmetry.", "Its opposed Ti moments are equal, as in an antiferromagnet, and it counts as ferrimagnetic only because no symmetry relates their sites.", "In rougher runs, whose k-points may differ, another magnetic order lies only 0.8 meV per Ti above the one that is given, and has a gap in r²SCAN+U+rVV10 that is about 0.3 eV narrower."]}, "run_times": {"this_property": ["r²SCAN+U+rVV10 single point, 23 runs (spin-polarised): from 12 s (24 atoms, 32 k-points) to 1.9 min (48 atoms, 12 k-points) on 16 vCPUs (AMD EPYC), summing to 27 min.", "UppASD, classical Heisenberg Monte Carlo temperature scan with the model's ground state (6 spins and 39 couplings per cell, supercells of some thousands of spins): 50 s on 16 vCPUs (Intel Xeon).", "Together these used 7.5 vCPU-hours."]}}